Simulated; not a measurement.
{"fragment": "CH3CHI", "formula": "C2H4I", "covered_by": "N(CH3)2*, 5 in the cell, or 4.5 a nm²", "face": "Mo(110)", "about": "Part of a network of reactions for the thermal atomic layer deposition of Mo on itself. The slab was cut from the crystal at rev-vdW-DF2's lattice (a = 3.149 Å), and is 6.7 Å thick, with its lowest 50% of atoms held. In rev-vdW-DF2's tests of this slab with Cl, CO and an adatom, a finer k-mesh than the energies' moved an energy of adsorption by up to 0.03 eV (1.5%), a wider cell (where the site was the same) by 0.02 eV (0.8%), and more held layers by 0.02 eV (0.9%), where the percentages are of those energies' mean size. ", "method": "Plane-wave PAW DFT in our DFT code. rev-vdW-DF2 made the structures and vibrations, from starts that learned potentials proposed, and r²SCAN+rVV10, optB88-vdW and RPBE are single points on those structures. optB88-vdW is close kin to rev-vdW-DF2, so their agreement shows little. RPBE has no dispersion, so it binds large fragments too weakly, to the slab and to each other. A star marks what is adsorbed. Energies are electronic, with no zero-point energy unless they say so. PET-MAD ran with D3 dispersion. The slab is Mo64, with its lowest 32 atoms held, in a cell of 1.12 nm² by 25 Å, with a dipole correction. Its k-mesh is 2×2 shifted for structures and 3×3 for energies, which are extrapolated from a Gaussian smearing of 0.2 eV. Each energy had a search for lower electronic states. rev-vdW-DF2's also tested for a magnet, and the other methods have spin only where it found one. In a bond or a structure the slab's atoms are marked (s) and the layer's (l), and z is from the slab's highest atom under the layer alone. Atoms count as bonded within 1.22 times the sum of their covalent radii plus 0.1 Å, and hollows of different stacking aren't told apart. The layer's copies are spectators, and whatever the equation names is added to them. Every structure has that same count, which stay whole on the slab but are arranged anew, and its energy is taken against the layer alone, as its own search arranged it, which needn't be the lowest way. What is added can squeeze the spectators into the rest of a small cell, which can cost more than on a wide face at this coverage. Only a metal atom that is added, bare or in a complex, may bond to spectators, and not if one of its ligands is their like. Any other bond to one counts as another species, and so as another step. Whether such a layer would form, or last at a process's temperature, isn't tested here.", "the_layer_alone_in_rev-vdW-DF2": {"copies_by_their_bonds": {"N to 2 Mo": 3, "H to 1 Mo; N to 2 Mo": 2}}, "known_errors": ["Against 9 binding energies of H, O and small molecules on Ru, Rh and Ir, derived from measurements, the mean absolute error was 0.33 eV (29% of the mean size) in rev-vdW-DF2, 0.49 (43%) in r²SCAN+rVV10, 0.33 (29%) in optB88-vdW and 0.29 (25%) in RPBE. In rev-vdW-DF2, all of them were too strong. RPBE's error is mostly that of NH₃ and two alkanes, which it binds too weakly or not at all. In rev-vdW-DF2, 7 differences between them of over 0.2 eV (0.61 on average) were 25% off, and 100% had the right sign. So rev-vdW-DF2 missed our pass mark (0.2 eV and 25%, with differences under 50% off and 85% right in sign). Trends between faces are barely tested. No measured case had a halogen, a precursor or a large ligand, or was on Mo or a compound.", "That check is of clean faces. Among spectators only two values were checked, water's binding among O on Ru and CO's barrier to burning among O on Rh (with 0.44 of a layer, against the measured 0.5), and the mean absolute error was 0.18 eV (20% of the mean size) in rev-vdW-DF2, 0.33 (37%) in r²SCAN+rVV10, 0.18 (21%) in optB88-vdW and 0.27 (30%) in RPBE. These are too few for a pass.", "A lower arrangement may exist. A fragment that is no step's reactant has seldom had such a start.", "Of 161 random states and tops on covered faces, a search twice as long from another seed found one lower by over 0.1 eV for 29 (18%), by 1.12 eV at most, and only a higher one for 25. It found one for 1 of the 2 that had none.", "In 14 random cases with no spin in the narrower cells, VASP's r²SCAN+rVV10 gave the saddles' heights over their two ends within 0.008 eV of this program's on average (1.0% of their mean size), and 0.04 eV at worst."], "search": "The learned potential PET-MAD relaxed 56 starts, and then 48 changes to the lowest. Some were set aside, as it broke up (41 starts); a spectator broke up (5 starts). Another learned potential relaxed the lowest again. DFT relaxed 2 of the proposed structures.", "outcome": "No minimum was found in which it and the layer both stay whole, with no bond between them that would count as another species. In rev-vdW-DF2 the lowest of the starts that broke gave CH3C* + H* + I*.", "run_times": ["a search for a fragment's layers with the learned potential PET-MAD (136 atoms): 2,316 s on 16 vCPUs (AMD EPYC).", "anneals by molecular dynamics, and relaxations with a learned potential, and not DFT (109 atoms): 113 s on one shared H100.", "relaxations with a learned potential, and not DFT, 2 runs (109 to 116 atoms): 1 to 2 s each on one shared H100.", "rev-vdW-DF2 relaxation of a slab in our DFT code, 6 runs (109 to 116 atoms): 74 to 388 s each on 16 vCPUs (AMD EPYC, Intel Xeon).", "rev-vdW-DF2 single point on a slab in our DFT code, with a search for lower electronic states, 2 runs (109 atoms): 50 to 277 s each on 16 vCPUs (AMD EPYC).", "a search for a fragment's poses with the learned potential PET-MAD (71 atoms): 252 s on 16 vCPUs (AMD EPYC).", "a search for a fragment's poses among spectators with the learned potential PET-MAD (116 atoms): 652 s on 16 vCPUs (AMD EPYC).", "r²SCAN+rVV10 single point on a slab in our DFT code, with a search for lower electronic states (109 atoms): 133 s on 16 vCPUs (AMD EPYC).", "optB88-vdW single point on a slab in our DFT code, with a search for lower electronic states (109 atoms): 53 s on 16 vCPUs (AMD EPYC).", "RPBE single point on a slab in our DFT code, with a search for lower electronic states (109 atoms): 45 s on 16 vCPUs (AMD EPYC)."]}